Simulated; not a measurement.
{"material": "amorphous SiO₂/largely crystalline HfO₂ with an oxide layer of 75% Ge and 25% Y", "family": "dipole layers between amorphous silica and largely crystalline hafnia", "design": {"dopant": "Ge", "codopant": "Y", "share": 25}, "added_cations_1e14_per_cm2": {"Ge": 5.44, "Y": 1.81}, "method": "Learned potentials made this structure. NEP89 quenched the two films, and PET-MAD relaxed them, and then, with every mass set to 25 u, melted the middle of the stack at 5000 K, held it at 3200 K for 4.5 ps, cooled it to 1400 K in 9 ps and then to 100 K, and relaxed it. r²SCAN at 500 eV (PAW, Γ point, dipole correction) then relaxed it for up to 12 steps, towards 0.12 eV/Å. Atoms tagged 0 stayed where the potentials put them, and those tagged 2 moved as one body. The undoped stacks' and crystalline oxides' values were calculated beforehand in the DFT code, with the same PAW files. A threshold shift is the vacuum step of a blank, which is the same stack with a layer of HfO₂, less this stack's.", "check_against_measurements": "This method missed its check: for six elements, differences between mean shifts were 0.32 V off, where 0.25 was allowed and predicting no change gives 0.44. That supports a large change's direction, and not its size. The other quantities are unchecked. No measured shift was compared for Ge. Measured with Y alone, in other stacks: −0.14 V for 0.1 nm of its oxide, and −0.22 V for 0.7 nm (Zheng et al., IEEE Transactions on Electron Devices, 2022).", "limits": "There is no silicon channel, gate metal or fixed charge, and the layer was put at the interface by hand. The potentials have no explicit long-range electrostatics. PET-MAD's energies favour large dipoles more than r²SCAN's do, so it probably exaggerates differences between layers. The slab's free faces can set its gap. The melt's height is fixed by an assumed volume for each oxide, which the added thickness mostly repeats.", "note": "This is one small glass. Its step scatters from glass to glass by 0.6 to 1.2 V, depending on the layer, so only the mean of many is a prediction. A state's shares are as the DFT code divides it among the atoms, and another division would give other shares.", "zero_of_the_shifts": "The blank only adds HfO₂ to HfO₂, which should shift nothing, yet its vacuum step lies 0.26 ± 0.05 V from that of the stack with no layer, for an unknown cause. So the zero of these shifts is unsure by about that much, and those from the blank were mostly more negative than the measured ones. This layer's mean shift is negative from the blank and positive from the stack with no layer, so the calculation doesn't show which way it moves a threshold.", "threshold_shift_of_all_cells_V": {"mean": -0.084, "standard_error": 0.071, "cells": 126, "mean_from_the_stack_with_no_layer": 0.177}, "r2SCAN": {"vacuum_step_hafnia_less_silica_eV": -0.285, "slab_gap_eV": 2.796, "highest_filled_state_shares": {"O": 0.95, "Si": 0.0, "Hf": 0.05, "Ge": 0.0, "Y": 0.0}, "lowest_empty_state_shares": {"O": 0.58, "Si": 0.09, "Hf": 0.03, "Ge": 0.28, "Y": 0.01}, "threshold_shift_V": -0.713, "largest_force_left_eV_per_angstrom": 0.09, "dopants": {"Ge": {"effective_coordination_number": 3.98, "oxygen_bond_angstrom": 1.762, "share_of_its_oxygens_on_Si": 0.48, "share_of_its_oxygens_on_Hf": 0.29}, "Y": {"effective_coordination_number": 5.49, "oxygen_bond_angstrom": 2.288, "share_of_its_oxygens_on_Si": 0.5, "share_of_its_oxygens_on_Hf": 0.5}}, "Si_O_Si_bridges": 39, "oxygens_on_one_Si": 18, "O_O_bonds": 0}, "structure_from_the_learned_potentials": {"cell_angstrom": [10.5, 10.5, 29.0], "elements": "O O Si Si Si Si O Si O O O Si O O O O O O O O Si Si Si Si O O O O O O O Si O O O O O O Si O Si O O O Si Si Si Si O O Si Si Si O O O Si O O O O O O Si Si Si O O O O O O Hf O O O Hf O Hf O O Hf Hf O Hf O O O O Hf O Hf Hf O O O O O O O O O O O O O O O O Hf O O Hf Hf O Hf O O O O Hf Hf Hf O Hf Hf Hf Hf O O O O O O Hf O O O O Hf Hf O O Hf O O O O O O O Ge O Ge Ge O Ge Ge O O Y Y O O O O Ge", "tags": "01000011111001110101001001000010001001101101101111101111101100010011000011211122222122212221112211222121211111121222211212121221121122211211212111111111111111111111111", "positions_angstrom": [[1.488, 1.186, 6.869], [4.48, 4.37, 10.033], [5.208, 3.607, 6.213], [2.001, 6.512, 8.434], [0.108, 1.765, 7.564], [2.524, 10.424, 6.643], [5.814, 4.848, 16.333], [7.161, 2.999, 10.95], [3.676, 8.134, 14.46], [3.631, 1.617, 9.583], [5.83, 2.082, 10.803], [10.142, 4.735, 7.864], [2.964, 9.984, 8.162], [8.707, 7.22, 9.51], [4.514, 9.771, 10.319], [7.97, 7.488, 15.315], [0.076, 7.246, 5.07], [10.174, 9.385, 13.447], [6.92, 10.474, 6.082], [9.358, 9.447, 10.584], [5.449, 0.636, 6.416], [6.545, 5.991, 6.355], [5.906, 3.292, 15.842], [3.738, 6.014, 6.078], [5.057, 3.62, 7.83], [7.719, 5.971, 11.512], [7.717, 6.801, 5.599], [5.443, 2.107, 5.736], [2.614, 6.814, 5.246], [1.752, 9.341, 5.712], [2.231, 7.294, 9.785], [5.653, 4.68, 8.893], [9.348, 0.839, 7.055], [1.266, 7.563, 7.438], [6.768, 8.622, 10.629], [9.539, 5.99, 7.043], [3.376, 6.123, 7.663], [8.639, 2.285, 10.845], [0.846, 4.867, 11.868], [9.103, 8.836, 6.185], [5.305, 8.803, 11.332], [0.149, 1.761, 9.161], [10.342, 3.314, 7.083], [6.94, 4.082, 9.748], [8.92, 5.885, 10.388], [9.23, 7.217, 5.999], [4.312, 2.738, 10.556], [9.012, 6.25, 15.453], [4.227, 7.546, 11.488], [9.266, 4.725, 9.268], [10.273, 2.104, 10.69], [4.172, 0.146, 9.041], [4.842, 9.265, 14.347], [0.577, 3.473, 11.101], [2.269, 5.788, 11.883], [5.858, 8.62, 15.485], [2.612, 7.342, 11.332], [7.96, 9.428, 8.279], [4.3, 0.182, 14.864], [1.652, 8.501, 12.025], [6.523, 4.466, 5.787], [3.907, 4.44, 5.65], [3.986, 0.092, 5.896], [8.154, 8.725, 9.746], [1.427, 7.761, 5.822], [8.323, 10.082, 6.853], [10.254, 5.936, 11.365], [0.985, 4.44, 13.437], [5.176, 6.732, 5.888], [1.083, 5.178, 8.474], [6.45, 5.825, 8.006], [5.37, 0.556, 8.035], [5.288, 4.426, 18.436], [7.604, 0.131, 14.997], [7.506, 4.237, 22.108], [8.559, 5.284, 14.198], [9.123, 4.432, 18.458], [9.399, 5.357, 20.164], [7.507, 8.018, 23.487], [0.511, 6.771, 21.905], [4.006, 4.243, 22.117], [5.757, 5.354, 22.391], [4.004, 8.021, 23.493], [2.009, 7.99, 19.473], [5.757, 0.11, 22.4], [0.506, 4.242, 22.117], [9.256, 1.472, 23.88], [5.199, 2.481, 17.076], [2.255, 1.477, 23.887], [4.006, 2.773, 23.511], [5.756, 1.474, 23.877], [3.561, 1.6, 15.924], [0.3, 6.954, 19.862], [9.666, 9.19, 16.069], [2.256, 9.169, 23.924], [2.256, 3.922, 23.93], [7.042, 3.604, 12.472], [2.235, 5.478, 20.326], [9.253, 3.917, 23.929], [0.509, 9.496, 22.107], [3.999, 1.524, 21.924], [5.293, 5.465, 20.092], [2.255, 6.727, 23.87], [5.918, 0.282, 20.22], [7.505, 1.519, 21.922], [3.194, 5.706, 15.194], [9.286, 8.146, 19.643], [3.914, 3.002, 19.429], [7.462, 9.441, 17.676], [4.904, 6.644, 15.696], [9.119, 0.281, 20.264], [3.994, 6.772, 21.907], [1.596, 5.749, 16.496], [0.508, 8.019, 23.492], [5.758, 9.165, 23.919], [2.256, 0.115, 22.405], [7.506, 9.492, 22.101], [2.969, 4.502, 17.511], [2.022, 7.788, 16.714], [4.005, 9.496, 22.107], [4.412, 7.34, 19.751], [0.506, 2.772, 23.512], [4.152, 0.932, 19.646], [9.258, 6.722, 23.859], [0.324, 1.106, 19.873], [9.256, 5.353, 22.391], [2.256, 5.359, 22.396], [2.096, 3.986, 19.146], [6.147, 8.057, 20.021], [5.759, 3.919, 23.93], [2.228, 0.437, 20.257], [9.491, 1.49, 16.716], [5.754, 6.725, 23.858], [0.508, 1.524, 21.924], [7.506, 2.77, 23.508], [0.262, 2.934, 19.067], [7.225, 3.939, 18.605], [9.255, 9.162, 23.917], [3.164, 0.87, 17.758], [7.602, 9.294, 19.645], [9.258, 0.109, 22.4], [1.587, 10.434, 15.867], [7.505, 6.766, 21.903], [2.381, 9.299, 18.004], [3.492, 2.935, 11.898], [2.217, 2.587, 14.776], [0.108, 6.638, 15.232], [4.824, 2.943, 14.698], [9.769, 2.148, 14.121], [4.117, 9.318, 18.902], [4.688, 6.6, 17.763], [7.766, 9.112, 15.988], [0.549, 10.311, 18.304], [0.575, 3.207, 14.658], [8.496, 1.606, 15.236], [0.421, 0.893, 11.581], [0.01, 0.067, 16.651], [7.224, 5.249, 13.056], [0.647, 5.577, 18.299], [5.481, 9.364, 12.846], [1.28, 8.504, 14.61], [3.606, 4.281, 13.468], [7.43, 2.937, 15.486], [8.779, 5.621, 16.922], [0.385, 4.07, 16.137], [5.678, 5.741, 13.779], [0.064, 9.688, 11.831]]}, "structure_after_r2SCAN": {"cell_angstrom": [10.5, 10.5, 29.0], "elements": "O O Si Si Si Si O Si O O O Si O O O O O O O O Si Si Si Si O O O O O O O Si O O O O O O Si O Si O O O Si Si Si Si O O Si Si Si O O O Si O O O O O O Si Si Si O O O O O O Hf O O O Hf O Hf O O Hf Hf O Hf O O O O Hf O Hf Hf O O O O O O O O O O O O O O O O Hf O O Hf Hf O Hf O O O O Hf Hf Hf O Hf Hf Hf Hf O O O O O O Hf O O O O Hf Hf O O Hf O O O O O O O Ge O Ge Ge O Ge Ge O O Y Y O O O O Ge", "tags": "01000011111001110101001001000010001001101101101111101111101100010011000011211122222122212221112211222121211111121222211212121221121122211211212111111111111111111111111", "positions_angstrom": [[1.488, 1.186, 6.869], [4.497, 4.377, 10.044], [5.208, 3.607, 6.213], [2.001, 6.512, 8.434], [0.108, 1.765, 7.564], [2.524, 10.424, 6.643], [5.924, 4.848, 16.195], [7.18, 2.976, 10.907], [3.756, 8.156, 14.351], [3.631, 1.614, 9.568], [5.835, 2.07, 10.784], [10.142, 4.735, 7.864], [2.964, 9.984, 8.162], [8.805, 7.244, 9.473], [4.541, 9.761, 10.298], [8.083, 7.505, 15.097], [0.076, 7.246, 5.07], [10.223, 9.368, 13.411], [6.92, 10.474, 6.082], [9.357, 9.482, 10.578], [5.449, 0.636, 6.416], [6.545, 5.991, 6.355], [6.016, 3.289, 15.72], [3.738, 6.014, 6.078], [5.057, 3.62, 7.83], [7.76, 5.977, 11.439], [7.717, 6.801, 5.599], [5.443, 2.107, 5.736], [2.614, 6.814, 5.246], [1.752, 9.341, 5.712], [2.255, 7.316, 9.759], [5.653, 4.68, 8.893], [9.348, 0.839, 7.055], [1.266, 7.563, 7.438], [6.788, 8.561, 10.554], [9.539, 5.99, 7.043], [3.376, 6.123, 7.663], [8.654, 2.251, 10.806], [0.896, 4.864, 11.833], [9.103, 8.836, 6.185], [5.349, 8.778, 11.278], [0.17, 1.748, 9.152], [10.342, 3.314, 7.083], [6.948, 4.046, 9.699], [8.98, 5.906, 10.355], [9.23, 7.217, 5.999], [4.318, 2.725, 10.544], [9.114, 6.267, 15.308], [4.276, 7.523, 11.43], [9.267, 4.72, 9.256], [10.29, 2.096, 10.678], [4.172, 0.146, 9.041], [4.935, 9.265, 14.266], [0.576, 3.476, 11.069], [2.316, 5.792, 11.824], [5.948, 8.597, 15.385], [2.658, 7.346, 11.299], [7.96, 9.428, 8.279], [4.418, 0.19, 14.773], [1.716, 8.52, 11.978], [6.523, 4.466, 5.787], [3.907, 4.44, 5.65], [3.986, 0.092, 5.896], [8.193, 8.72, 9.728], [1.427, 7.761, 5.822], [8.323, 10.082, 6.853], [10.31, 5.943, 11.33], [1.07, 4.433, 13.385], [5.176, 6.732, 5.888], [1.083, 5.178, 8.474], [6.45, 5.825, 8.006], [5.37, 0.556, 8.035], [5.412, 4.431, 18.316], [7.721, 0.097, 14.846], [7.608, 4.264, 21.941], [8.656, 5.261, 14.082], [9.251, 4.441, 18.293], [9.508, 5.372, 19.994], [7.609, 8.044, 23.32], [0.614, 6.798, 21.738], [4.109, 4.269, 21.95], [5.859, 5.38, 22.224], [4.107, 8.047, 23.326], [2.099, 8.018, 19.343], [5.859, 0.136, 22.232], [0.609, 4.268, 21.95], [9.358, 1.499, 23.712], [5.323, 2.473, 16.952], [2.358, 1.503, 23.72], [4.108, 2.799, 23.344], [5.859, 1.501, 23.71], [3.67, 1.618, 15.817], [0.386, 6.977, 19.706], [9.764, 9.143, 16.008], [2.359, 9.196, 23.757], [2.359, 3.948, 23.763], [7.089, 3.61, 12.41], [2.372, 5.492, 20.149], [9.355, 3.944, 23.762], [0.612, 9.522, 21.94], [4.101, 1.55, 21.757], [5.421, 5.486, 19.952], [2.357, 6.753, 23.703], [6.028, 0.308, 20.049], [7.607, 1.546, 21.755], [3.282, 5.729, 15.064], [9.382, 8.17, 19.479], [4.029, 3.026, 19.278], [7.539, 9.44, 17.53], [4.989, 6.645, 15.6], [9.214, 0.302, 20.094], [4.097, 6.798, 21.74], [1.68, 5.746, 16.362], [0.611, 8.046, 23.325], [5.861, 9.192, 23.752], [2.359, 0.142, 22.238], [7.609, 9.518, 21.934], [3.041, 4.45, 17.325], [2.124, 7.77, 16.595], [4.107, 9.523, 21.94], [4.504, 7.349, 19.623], [0.609, 2.799, 23.344], [4.26, 0.948, 19.497], [9.36, 6.749, 23.692], [0.414, 1.128, 19.721], [9.359, 5.379, 22.224], [2.358, 5.386, 22.229], [2.208, 3.985, 18.994], [6.23, 8.082, 19.878], [5.862, 3.945, 23.763], [2.326, 0.47, 20.093], [9.59, 1.47, 16.573], [5.857, 6.752, 23.69], [0.61, 1.551, 21.757], [7.609, 2.797, 23.34], [0.365, 2.951, 18.919], [7.354, 3.95, 18.436], [9.358, 9.189, 23.75], [3.266, 0.882, 17.615], [7.693, 9.314, 19.506], [9.36, 0.136, 22.233], [1.67, 10.414, 15.729], [7.607, 6.792, 21.736], [2.485, 9.305, 17.876], [3.474, 2.911, 11.866], [2.295, 2.59, 14.71], [0.21, 6.627, 15.076], [4.926, 2.952, 14.579], [9.86, 2.142, 13.987], [4.22, 9.326, 18.758], [4.767, 6.573, 17.637], [7.882, 9.092, 15.856], [0.663, 10.323, 18.172], [0.649, 3.184, 14.586], [8.591, 1.58, 15.098], [0.46, 0.886, 11.546], [0.103, 0.044, 16.53], [7.293, 5.254, 12.985], [0.765, 5.598, 18.158], [5.576, 9.356, 12.767], [1.389, 8.495, 14.517], [3.705, 4.309, 13.387], [7.535, 2.918, 15.356], [8.876, 5.685, 16.792], [0.418, 4.063, 16.048], [5.746, 5.758, 13.668], [0.096, 9.691, 11.803]]}, "run_times": ["melt and quench of 2 cells with the learned potential PET-MAD, 64 runs (167 atoms): 2,322 to 6,673 s each on 4 vCPUs (AMD EPYC, Intel Xeon).", "r²SCAN relaxation, 127 runs (167 atoms): 107 to 737 s each on 16 vCPUs (AMD EPYC, Intel Xeon).", "HSE06 single point, 4 runs (167 atoms): 471 to 529 s each on 16 vCPUs (AMD EPYC)."]}